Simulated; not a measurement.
{"formula": "Hf3GeO8", "space_group": "I-42m", "property": "elastic stiffness", "method": {"name": "r²SCAN, from the stresses under strains of about 1% with the atoms relaxed, at 0 K", "program": "dft", "known_error": "In our tests of r²SCAN on semiconductors and insulators without moments, the bulk modulus was typically 6% from the measured one (167 crystals), and the shear modulus 4%, mostly too high (57)."}, "notes": ["The constants are the independent ones, in Voigt's notation, with x along a and y in the plane of a and b.", "The first three moduli are a polycrystal's, as Hill's means of Reuss's and Voigt's bounds, and they give the sound speeds and the Debye temperature. The hydrostatic bulk modulus is a single crystal's, in the limit of zero pressure. The minimum conductivity is Cahill's estimate of what vibrations alone would carry in the same solid fully disordered, at high temperature, and isn't the crystal's.", "An elastically stable crystal can still have unstable vibrations.", "The values leave out spin–orbit coupling.", "The remaining notes are on the crystal's structure and ground state.", "The gap in r²SCAN is typically 20 to 30% too narrow, by our tests."], "caution": "Some of these results are doubtful; see the notes after them.", "values": {"bulk_modulus_GPa": 229, "shear_modulus_GPa": 53.7, "young_modulus_GPa": 149, "poisson_ratio": 0.39, "elastically_stable": true, "elastic_constants_GPa": {"C11": 402, "C12": 217, "C13": 123, "C33": 356, "C44": 17.1, "C66": 98.2}, "density_g_per_cm3": 9.43, "hydrostatic_bulk_modulus_GPa": 227, "bulk_modulus_bounds_GPa": [227, 232], "shear_modulus_bounds_GPa": [34.5, 72.9], "universal_anisotropy_index": 5.6, "bulk_over_shear_modulus": 4.27, "young_moduli_along_x_y_z_GPa": [274, 274, 307], "linear_compressibilities_along_x_y_z_per_TPa": [1.23, 1.23, 1.96], "longitudinal_sound_speed_km_per_s": 5.65, "transverse_sound_speed_km_per_s": 2.39, "mean_sound_speed_km_per_s": 2.7, "debye_temperature_K": 363, "minimum_lattice_thermal_conductivity_W_per_m_K": 1.2}, "structure": {"cell": {"a": 4.984, "c": 10.441}, "sites": [["Hf", "2a", 0, 0, 0], ["Hf", "4d", 0, 0.5, 0.25], ["Ge", "2b", 0, 0, 0.5], ["O", "8i", 0.1966, 0.1966, 0.1599], ["O", "8i", 0.2148, 0.2148, 0.4113]], "relaxed_in": "r²SCAN", "starting_structure": "a calculated one from the Materials Project"}, "ground_state": {"method": "r²SCAN", "program": "dft", "energy_above_hull_meV_per_atom": 12, "magnetic_order": "none"}, "notes_on_the_results": {"notes": ["The crystal is so anisotropic that its polycrystal's shear modulus, and what follows from that, is only a rough guide."]}, "run_times": {"this_property": ["r²SCAN relaxation in a fixed cell for the elastic constants, 2 runs (12 atoms, 128 k-points, 7 steps): 58 to 61 s each on 16 vCPUs (AMD EPYC).", "r²SCAN relaxation in a fixed cell for the elastic constants, 3 runs (12 atoms, 128 k-points): from 14 s (2 steps) to 1.9 min (7 steps) on 4 vCPUs (AMD EPYC), summing to 3.1 min.", "Together these used 44 vCPU-minutes."]}}